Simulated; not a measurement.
{"series": "Core levels of the products of the adsorption of AlMe2(OiPr) on bare silicides and aluminides", "what_changes": "the compound", "about": "These values are gathered from the members' own records, and the series may have further members that aren't given here. A pair of members is compared in the methods that have both. The methods disagree on it if two put it in opposite orders, each by more than any stated margin, and it's otherwise too close to tell if one is within that margin. Signs are counted likewise. A percentage is null where the mean size is within the margin. Agreement between methods doesn't show that they're right.", "quantities": [{"quantity": "Al 2p3/2 binding energy from the Fermi level, in eV", "methods_and_checks": ["Plane-wave PAW DFT in VASP 6.6.1, as the difference of total energies with and without a core hole, corrected on a surface for the hole's periodic images. Each functional takes the same structure, which r²SCAN+rVV10 in our DFT code relaxed, mostly from a learned potential's proposal. Each element's binding energies are tied to one measured line, so the functionals' agreement on their size shows little, and it's their changes between members that test them. The runs have a frozen core, and on our test molecules r²SCAN's 2p shifts of Al, Si, P and S were on average 6 to 7% larger than all-electron PySCF's, by up to 0.6 eV, and some metals' were off by as large a share or more. A small shift whose initial- and final-state parts nearly cancel can be off by a larger one. A member with unlike atoms of an element gives the sort that its note names. Unless the quantity names an element, that atom can be of another element from one member to the next, as the one that binds comes first. Outside metals each face has its own zero, its vacuum level, so a change of binding energy between faces includes that of their potentials, and spectra wouldn't show it as it stands. Members can differ in their site and coverage, and their own records have the known errors."], "members": [{"member": "bare CoSi₂(111), ending in a Si–Co–Si trilayer", "note": "2p3/2 of Al in C4H10AlO, bonded to O and C, and to Co of the surface; its sort is unchecked against measurements", "r²SCAN": 73.27, "RPBE": 73.3, "PBEsol": 73.27}, {"member": "bare NiSi(010), in the setting Pnma, whose b is the shortest axis", "note": "2p3/2 of Al in C4H10AlO, bonded to O and C, and to Ni and Si of the surface; its sort is unchecked against measurements", "r²SCAN": 72.86, "RPBE": 72.9, "PBEsol": 72.87}, {"member": "bare RuAl(110)", "note": "2p3/2 of Al in C4H10AlO, bonded to O and C, and to 2 Ru of the surface; its sort is unchecked against measurements", "r²SCAN": 72.41, "RPBE": 72.46, "PBEsol": 72.43}], "agreement": {"margin": 0.1, "all methods": {"on_each_member's_sign": {"agree": 3, "disagree": 0}, "on_each_pair's_order": {"agree": 3, "disagree": 0}}, "RPBE against r²SCAN": {"on_each_member's_sign": {"agree": 3, "disagree": 0}, "on_each_pair's_order": {"agree": 3, "disagree": 0}, "mean_difference": 0.04, "mean_absolute_difference_as_percent_of_the_mean_size": 0.1, "mean_absolute_difference_in_changes_between_members_as_percent_of_their_mean_size": 2.3}, "PBEsol against r²SCAN": {"on_each_member's_sign": {"agree": 3, "disagree": 0}, "on_each_pair's_order": {"agree": 3, "disagree": 0}, "mean_difference": 0.01, "mean_absolute_difference_as_percent_of_the_mean_size": 0.0, "mean_absolute_difference_in_changes_between_members_as_percent_of_their_mean_size": 2.3}}}, {"quantity": "shift from free AlMe2(OiPr)'s Al bonded to O and 2 C, in eV", "methods_and_checks": ["Plane-wave PAW DFT in VASP 6.6.1, as the difference of total energies with and without a core hole, corrected on a surface for the hole's periodic images. Each functional takes the same structure, which r²SCAN+rVV10 in our DFT code relaxed, mostly from a learned potential's proposal. Each element's binding energies are tied to one measured line, so the functionals' agreement on their size shows little, and it's their changes between members that test them. The runs have a frozen core, and on our test molecules r²SCAN's 2p shifts of Al, Si, P and S were on average 6 to 7% larger than all-electron PySCF's, by up to 0.6 eV, and some metals' were off by as large a share or more. A small shift whose initial- and final-state parts nearly cancel can be off by a larger one. A member with unlike atoms of an element gives the sort that its note names. Unless the quantity names an element, that atom can be of another element from one member to the next, as the one that binds comes first. Outside metals each face has its own zero, its vacuum level, so a change of binding energy between faces includes that of their potentials, and spectra wouldn't show it as it stands. Members can differ in their site and coverage, and their own records have the known errors."], "members": [{"member": "bare CoSi₂(111), ending in a Si–Co–Si trilayer", "note": "2p3/2 of Al in C4H10AlO, bonded to O and C, and to Co of the surface; counted from free AlMe2(OiPr)'s Al bonded to O and 2 C; its sort is unchecked against measurements", "r²SCAN": -0.88, "RPBE": -0.99, "PBEsol": -0.9}, {"member": "bare NiSi(010), in the setting Pnma, whose b is the shortest axis", "note": "2p3/2 of Al in C4H10AlO, bonded to O and C, and to Ni and Si of the surface; counted from free AlMe2(OiPr)'s Al bonded to O and 2 C; its sort is unchecked against measurements", "r²SCAN": -1.86, "RPBE": -1.91, "PBEsol": -1.77}, {"member": "bare RuAl(110)", "note": "2p3/2 of Al in C4H10AlO, bonded to O and C, and to 2 Ru of the surface; counted from free AlMe2(OiPr)'s Al bonded to O and 2 C; its sort is unchecked against measurements", "r²SCAN": -2.28, "RPBE": -2.3, "PBEsol": -2.15}], "agreement": {"margin": 0.1, "all methods": {"on_each_member's_sign": {"agree": 3, "disagree": 0}, "on_each_pair's_order": {"agree": 3, "disagree": 0}}, "RPBE against r²SCAN": {"on_each_member's_sign": {"agree": 3, "disagree": 0}, "on_each_pair's_order": {"agree": 3, "disagree": 0}, "mean_difference": -0.06, "mean_absolute_difference_as_percent_of_the_mean_size": 3.6, "mean_absolute_difference_in_changes_between_members_as_percent_of_their_mean_size": 6.4}, "PBEsol against r²SCAN": {"on_each_member's_sign": {"agree": 3, "disagree": 0}, "on_each_pair's_order": {"agree": 3, "disagree": 0}, "mean_difference": 0.0667, "mean_absolute_difference_as_percent_of_the_mean_size": 4.8, "mean_absolute_difference_in_changes_between_members_as_percent_of_their_mean_size": 10.7}}}, {"quantity": "O 1s binding energy from the Fermi level, in eV", "methods_and_checks": ["Plane-wave PAW DFT in VASP 6.6.1, as the difference of total energies with and without a core hole, corrected on a surface for the hole's periodic images. Each functional takes the same structure, which r²SCAN+rVV10 in our DFT code relaxed, mostly from a learned potential's proposal. Each element's binding energies are tied to one measured line, so the functionals' agreement on their size shows little, and it's their changes between members that test them. The runs have a frozen core, and on our test molecules r²SCAN's 2p shifts of Al, Si, P and S were on average 6 to 7% larger than all-electron PySCF's, by up to 0.6 eV, and some metals' were off by as large a share or more. A small shift whose initial- and final-state parts nearly cancel can be off by a larger one. A member with unlike atoms of an element gives the sort that its note names. Unless the quantity names an element, that atom can be of another element from one member to the next, as the one that binds comes first. Outside metals each face has its own zero, its vacuum level, so a change of binding energy between faces includes that of their potentials, and spectra wouldn't show it as it stands. Members can differ in their site and coverage, and their own records have the known errors."], "members": [{"member": "bare CoSi₂(111), ending in a Si–Co–Si trilayer", "note": "1s of O in C4H10AlO, bonded to C and Al, and to Si of the surface; its sort is unchecked against measurements", "r²SCAN": 532.39, "RPBE": 532.37, "PBEsol": 532.53}, {"member": "bare NiSi(010), in the setting Pnma, whose b is the shortest axis", "note": "1s of O in C4H10AlO, bonded to C and Al, and to Si of the surface; its sort is unchecked against measurements", "r²SCAN": 532.54, "RPBE": 532.46, "PBEsol": 532.61}, {"member": "bare RuAl(110)", "note": "1s of O in C4H10AlO, bonded to C and Al, and to Al of the surface; its sort is unchecked against measurements", "r²SCAN": 531.5, "RPBE": 531.47, "PBEsol": 531.63}], "agreement": {"margin": 0.1, "all methods": {"on_each_member's_sign": {"agree": 3, "disagree": 0}, "on_each_pair's_order": {"agree": 2, "disagree": 0, "too_close_to_tell": 1}}, "RPBE against r²SCAN": {"on_each_member's_sign": {"agree": 3, "disagree": 0}, "on_each_pair's_order": {"agree": 2, "disagree": 0, "too_close_to_tell": 1}, "mean_difference": -0.0433, "mean_absolute_difference_as_percent_of_the_mean_size": 0.0, "mean_absolute_difference_in_changes_between_members_as_percent_of_their_mean_size": 5.8}, "PBEsol against r²SCAN": {"on_each_member's_sign": {"agree": 3, "disagree": 0}, "on_each_pair's_order": {"agree": 2, "disagree": 0, "too_close_to_tell": 1}, "mean_difference": 0.113, "mean_absolute_difference_as_percent_of_the_mean_size": 0.0, "mean_absolute_difference_in_changes_between_members_as_percent_of_their_mean_size": 6.7}}}, {"quantity": "shift from free AlMe2(OiPr)'s O bonded to C and Al, in eV", "methods_and_checks": ["Plane-wave PAW DFT in VASP 6.6.1, as the difference of total energies with and without a core hole, corrected on a surface for the hole's periodic images. Each functional takes the same structure, which r²SCAN+rVV10 in our DFT code relaxed, mostly from a learned potential's proposal. Each element's binding energies are tied to one measured line, so the functionals' agreement on their size shows little, and it's their changes between members that test them. The runs have a frozen core, and on our test molecules r²SCAN's 2p shifts of Al, Si, P and S were on average 6 to 7% larger than all-electron PySCF's, by up to 0.6 eV, and some metals' were off by as large a share or more. A small shift whose initial- and final-state parts nearly cancel can be off by a larger one. A member with unlike atoms of an element gives the sort that its note names. Unless the quantity names an element, that atom can be of another element from one member to the next, as the one that binds comes first. Outside metals each face has its own zero, its vacuum level, so a change of binding energy between faces includes that of their potentials, and spectra wouldn't show it as it stands. Members can differ in their site and coverage, and their own records have the known errors."], "members": [{"member": "bare CoSi₂(111), ending in a Si–Co–Si trilayer", "note": "1s of O in C4H10AlO, bonded to C and Al, and to Si of the surface; counted from free AlMe2(OiPr)'s O bonded to C and Al; its sort is unchecked against measurements", "r²SCAN": 0.89, "RPBE": 0.73, "PBEsol": 0.81}, {"member": "bare NiSi(010), in the setting Pnma, whose b is the shortest axis", "note": "1s of O in C4H10AlO, bonded to C and Al, and to Si of the surface; counted from free AlMe2(OiPr)'s O bonded to C and Al; its sort is unchecked against measurements", "r²SCAN": 0.46, "RPBE": 0.3, "PBEsol": 0.42}, {"member": "bare RuAl(110)", "note": "1s of O in C4H10AlO, bonded to C and Al, and to Al of the surface; counted from free AlMe2(OiPr)'s O bonded to C and Al; its sort is unchecked against measurements", "r²SCAN": -0.55, "RPBE": -0.65, "PBEsol": -0.49}], "agreement": {"margin": 0.1, "all methods": {"on_each_member's_sign": {"agree": 3, "disagree": 0}, "on_each_pair's_order": {"agree": 3, "disagree": 0}}, "RPBE against r²SCAN": {"on_each_member's_sign": {"agree": 3, "disagree": 0}, "on_each_pair's_order": {"agree": 3, "disagree": 0}, "mean_difference": -0.14, "mean_absolute_difference_as_percent_of_the_mean_size": 22.1, "mean_absolute_difference_in_changes_between_members_as_percent_of_their_mean_size": 4.2}, "PBEsol against r²SCAN": {"on_each_member's_sign": {"agree": 3, "disagree": 0}, "on_each_pair's_order": {"agree": 3, "disagree": 0}, "mean_difference": -0.02, "mean_absolute_difference_as_percent_of_the_mean_size": 9.5, "mean_absolute_difference_in_changes_between_members_as_percent_of_their_mean_size": 9.7}}}, {"quantity": "C 1s binding energy from the Fermi level, in eV", "methods_and_checks": ["Plane-wave PAW DFT in VASP 6.6.1, as the difference of total energies with and without a core hole, corrected on a surface for the hole's periodic images. Each functional takes the same structure, which r²SCAN+rVV10 in our DFT code relaxed, mostly from a learned potential's proposal. Each element's binding energies are tied to one measured line, so the functionals' agreement on their size shows little, and it's their changes between members that test them. The runs have a frozen core, and on our test molecules r²SCAN's 2p shifts of Al, Si, P and S were on average 6 to 7% larger than all-electron PySCF's, by up to 0.6 eV, and some metals' were off by as large a share or more. A small shift whose initial- and final-state parts nearly cancel can be off by a larger one. A member with unlike atoms of an element gives the sort that its note names. Unless the quantity names an element, that atom can be of another element from one member to the next, as the one that binds comes first. Outside metals each face has its own zero, its vacuum level, so a change of binding energy between faces includes that of their potentials, and spectra wouldn't show it as it stands. Members can differ in their site and coverage, and their own records have the known errors."], "members": [{"member": "bare CoSi₂(111), ending in a Si–Co–Si trilayer", "note": "1s of C in CH3, bonded to 3 H, and to Si of the surface; its sort is unchecked against measurements", "r²SCAN": 283.4, "RPBE": 283.49, "PBEsol": 283.51}, {"member": "bare NiSi(010), in the setting Pnma, whose b is the shortest axis", "note": "1s of C in CH3, bonded to 3 H, and to Si of the surface; its sort is unchecked against measurements", "r²SCAN": 283.59, "RPBE": 283.64, "PBEsol": 283.66}, {"member": "bare RuAl(110)", "note": "1s of C in CH3, bonded to 3 H, and to 2 Ru of the surface; its sort is unchecked against measurements", "r²SCAN": 283.9, "RPBE": 283.97, "PBEsol": 284.04}], "agreement": {"margin": 0.1, "all methods": {"on_each_member's_sign": {"agree": 3, "disagree": 0}, "on_each_pair's_order": {"agree": 3, "disagree": 0}}, "RPBE against r²SCAN": {"on_each_member's_sign": {"agree": 3, "disagree": 0}, "on_each_pair's_order": {"agree": 3, "disagree": 0}, "mean_difference": 0.07, "mean_absolute_difference_as_percent_of_the_mean_size": 0.0, "mean_absolute_difference_in_changes_between_members_as_percent_of_their_mean_size": 8.0}, "PBEsol against r²SCAN": {"on_each_member's_sign": {"agree": 3, "disagree": 0}, "on_each_pair's_order": {"agree": 3, "disagree": 0}, "mean_difference": 0.107, "mean_absolute_difference_as_percent_of_the_mean_size": 0.0, "mean_absolute_difference_in_changes_between_members_as_percent_of_their_mean_size": 14.0}}}, {"quantity": "shift from free AlMe2(OiPr)'s C bonded to 3 H and Al, in eV", "methods_and_checks": ["Plane-wave PAW DFT in VASP 6.6.1, as the difference of total energies with and without a core hole, corrected on a surface for the hole's periodic images. Each functional takes the same structure, which r²SCAN+rVV10 in our DFT code relaxed, mostly from a learned potential's proposal. Each element's binding energies are tied to one measured line, so the functionals' agreement on their size shows little, and it's their changes between members that test them. The runs have a frozen core, and on our test molecules r²SCAN's 2p shifts of Al, Si, P and S were on average 6 to 7% larger than all-electron PySCF's, by up to 0.6 eV, and some metals' were off by as large a share or more. A small shift whose initial- and final-state parts nearly cancel can be off by a larger one. A member with unlike atoms of an element gives the sort that its note names. Unless the quantity names an element, that atom can be of another element from one member to the next, as the one that binds comes first. Outside metals each face has its own zero, its vacuum level, so a change of binding energy between faces includes that of their potentials, and spectra wouldn't show it as it stands. Members can differ in their site and coverage, and their own records have the known errors."], "members": [{"member": "bare CoSi₂(111), ending in a Si–Co–Si trilayer", "note": "1s of C in CH3, bonded to 3 H, and to Si of the surface; counted from free AlMe2(OiPr)'s C bonded to 3 H and Al; its sort is unchecked against measurements", "r²SCAN": -0.88, "RPBE": -1.02, "PBEsol": -0.96}, {"member": "bare NiSi(010), in the setting Pnma, whose b is the shortest axis", "note": "1s of C in CH3, bonded to 3 H, and to Si of the surface; counted from free AlMe2(OiPr)'s C bonded to 3 H and Al; its sort is unchecked against measurements", "r²SCAN": -1.27, "RPBE": -1.39, "PBEsol": -1.29}, {"member": "bare RuAl(110)", "note": "1s of C in CH3, bonded to 3 H, and to 2 Ru of the surface; counted from free AlMe2(OiPr)'s C bonded to 3 H and Al; its sort is unchecked against measurements", "r²SCAN": -0.93, "RPBE": -1.02, "PBEsol": -0.84}], "agreement": {"margin": 0.1, "all methods": {"on_each_member's_sign": {"agree": 3, "disagree": 0}, "on_each_pair's_order": {"agree": 2, "disagree": 0, "too_close_to_tell": 1}}, "RPBE against r²SCAN": {"on_each_member's_sign": {"agree": 3, "disagree": 0}, "on_each_pair's_order": {"agree": 2, "disagree": 0, "too_close_to_tell": 1}, "mean_difference": -0.117, "mean_absolute_difference_as_percent_of_the_mean_size": 11.4, "mean_absolute_difference_in_changes_between_members_as_percent_of_their_mean_size": 12.8}, "PBEsol against r²SCAN": {"on_each_member's_sign": {"agree": 3, "disagree": 0}, "on_each_pair's_order": {"agree": 2, "disagree": 0, "too_close_to_tell": 1}, "mean_difference": -0.00333, "mean_absolute_difference_as_percent_of_the_mean_size": 6.2, "mean_absolute_difference_in_changes_between_members_as_percent_of_their_mean_size": 43.6}}}, {"quantity": "shift from free AlMe2(OiPr)'s C bonded to H, O and 2 C, in eV", "methods_and_checks": ["Plane-wave PAW DFT in VASP 6.6.1, as the difference of total energies with and without a core hole, corrected on a surface for the hole's periodic images. Each functional takes the same structure, which r²SCAN+rVV10 in our DFT code relaxed, mostly from a learned potential's proposal. Each element's binding energies are tied to one measured line, so the functionals' agreement on their size shows little, and it's their changes between members that test them. The runs have a frozen core, and on our test molecules r²SCAN's 2p shifts of Al, Si, P and S were on average 6 to 7% larger than all-electron PySCF's, by up to 0.6 eV, and some metals' were off by as large a share or more. A small shift whose initial- and final-state parts nearly cancel can be off by a larger one. A member with unlike atoms of an element gives the sort that its note names. Unless the quantity names an element, that atom can be of another element from one member to the next, as the one that binds comes first. Outside metals each face has its own zero, its vacuum level, so a change of binding energy between faces includes that of their potentials, and spectra wouldn't show it as it stands. Members can differ in their site and coverage, and their own records have the known errors."], "members": [{"member": "bare CoSi₂(111), ending in a Si–Co–Si trilayer", "note": "1s of C in C4H10AlO, bonded to H, O and 2 C; counted from free AlMe2(OiPr)'s C bonded to H, O and 2 C; its sort is unchecked against measurements", "r²SCAN": -0.15, "RPBE": -0.31, "PBEsol": -0.25}, {"member": "bare NiSi(010), in the setting Pnma, whose b is the shortest axis", "note": "1s of C in C4H10AlO, bonded to H, O and 2 C; counted from free AlMe2(OiPr)'s C bonded to H, O and 2 C; its sort is unchecked against measurements", "r²SCAN": -0.34, "RPBE": -0.5, "PBEsol": -0.42}, {"member": "bare RuAl(110)", "note": "1s of C in C4H10AlO, bonded to H, O and 2 C; counted from free AlMe2(OiPr)'s C bonded to H, O and 2 C; its sort is unchecked against measurements", "r²SCAN": -0.5, "RPBE": -0.63, "PBEsol": -0.52}], "agreement": {"margin": 0.1, "all methods": {"on_each_member's_sign": {"agree": 3, "disagree": 0}, "on_each_pair's_order": {"agree": 2, "disagree": 0, "too_close_to_tell": 1}}, "RPBE against r²SCAN": {"on_each_member's_sign": {"agree": 3, "disagree": 0}, "on_each_pair's_order": {"agree": 3, "disagree": 0}, "mean_difference": -0.15, "mean_absolute_difference_as_percent_of_the_mean_size": 45.5, "mean_absolute_difference_in_changes_between_members_as_percent_of_their_mean_size": 8.6}, "PBEsol against r²SCAN": {"on_each_member's_sign": {"agree": 3, "disagree": 0}, "on_each_pair's_order": {"agree": 2, "disagree": 0, "too_close_to_tell": 1}, "mean_difference": -0.0667, "mean_absolute_difference_as_percent_of_the_mean_size": 20.2, "mean_absolute_difference_in_changes_between_members_as_percent_of_their_mean_size": 22.9}}}, {"quantity": "shift from free AlMe2(OiPr)'s C bonded to 3 H and C, in eV", "methods_and_checks": ["Plane-wave PAW DFT in VASP 6.6.1, as the difference of total energies with and without a core hole, corrected on a surface for the hole's periodic images. Each functional takes the same structure, which r²SCAN+rVV10 in our DFT code relaxed, mostly from a learned potential's proposal. Each element's binding energies are tied to one measured line, so the functionals' agreement on their size shows little, and it's their changes between members that test them. The runs have a frozen core, and on our test molecules r²SCAN's 2p shifts of Al, Si, P and S were on average 6 to 7% larger than all-electron PySCF's, by up to 0.6 eV, and some metals' were off by as large a share or more. A small shift whose initial- and final-state parts nearly cancel can be off by a larger one. A member with unlike atoms of an element gives the sort that its note names. Unless the quantity names an element, that atom can be of another element from one member to the next, as the one that binds comes first. Outside metals each face has its own zero, its vacuum level, so a change of binding energy between faces includes that of their potentials, and spectra wouldn't show it as it stands. Members can differ in their site and coverage, and their own records have the known errors."], "members": [{"member": "bare CoSi₂(111), ending in a Si–Co–Si trilayer", "note": "1s of C in C4H10AlO, bonded to 3 H and C; counted from free AlMe2(OiPr)'s C bonded to 3 H and C; its own record has a doubt; its sort is unchecked against measurements. With a hole in every cell the work function is under 2 eV, so the species probably draws too many electrons.", "r²SCAN": 0.16, "RPBE": 0.05, "PBEsol": 0.08}, {"member": "bare NiSi(010), in the setting Pnma, whose b is the shortest axis", "note": "1s of C in C4H10AlO, bonded to 3 H and C; counted from free AlMe2(OiPr)'s C bonded to 3 H and C; its sort is unchecked against measurements", "r²SCAN": -0.59, "RPBE": -0.72, "PBEsol": -0.66}, {"member": "bare RuAl(110)", "note": "1s of C in C4H10AlO, bonded to 3 H and C; counted from free AlMe2(OiPr)'s C bonded to 3 H and C; its sort is unchecked against measurements", "r²SCAN": -0.86, "RPBE": -1.0, "PBEsol": -0.88}], "agreement": {"margin": 0.1, "all methods": {"on_each_member's_sign": {"agree": 2, "disagree": 0, "too_close_to_tell": 1}, "on_each_pair's_order": {"agree": 3, "disagree": 0}}, "RPBE against r²SCAN": {"on_each_member's_sign": {"agree": 2, "disagree": 0, "too_close_to_tell": 1}, "on_each_pair's_order": {"agree": 3, "disagree": 0}, "mean_difference": -0.127, "mean_absolute_difference_as_percent_of_the_mean_size": 23.6, "mean_absolute_difference_in_changes_between_members_as_percent_of_their_mean_size": 2.9}, "PBEsol against r²SCAN": {"on_each_member's_sign": {"agree": 2, "disagree": 0, "too_close_to_tell": 1}, "on_each_pair's_order": {"agree": 3, "disagree": 0}, "mean_difference": -0.0567, "mean_absolute_difference_as_percent_of_the_mean_size": 10.6, "mean_absolute_difference_in_changes_between_members_as_percent_of_their_mean_size": 5.9}}}, {"quantity": "shift from the substrate's own line, of a surface atom that the species has changed, in eV", "methods_and_checks": ["Plane-wave PAW DFT in VASP 6.6.1, as the difference of total energies with and without a core hole, corrected on a surface for the hole's periodic images. Each functional takes the same structure, which r²SCAN+rVV10 in our DFT code relaxed, mostly from a learned potential's proposal. Each element's binding energies are tied to one measured line, so the functionals' agreement on their size shows little, and it's their changes between members that test them. The runs have a frozen core, and on our test molecules r²SCAN's 2p shifts of Al, Si, P and S were on average 6 to 7% larger than all-electron PySCF's, by up to 0.6 eV, and some metals' were off by as large a share or more. A small shift whose initial- and final-state parts nearly cancel can be off by a larger one. A member with unlike atoms of an element gives the sort that its note names. Unless the quantity names an element, that atom can be of another element from one member to the next, as the one that binds comes first. Outside metals each face has its own zero, its vacuum level, so a change of binding energy between faces includes that of their potentials, and spectra wouldn't show it as it stands. Members can differ in their site and coverage, and their own records have the known errors."], "members": [{"member": "bare CoSi₂(111), ending in a Si–Co–Si trilayer", "note": "2p3/2 of surface Co bonded to 7 Si, and to Al of the species; its sort is unchecked against measurements", "r²SCAN": -0.02, "RPBE": -0.02, "PBEsol": -0.02}, {"member": "bare NiSi(010), in the setting Pnma, whose b is the shortest axis", "note": "2p3/2 of surface Ni bonded to 4 Si, and to Al of the species; its sort is unchecked against measurements", "r²SCAN": -0.47, "RPBE": -0.45, "PBEsol": -0.46}, {"member": "bare RuAl(110)", "note": "3d5/2 of surface Ru bonded to 6 Al and 4 Ru, and to C and Al of the species; its sort is unchecked against measurements", "r²SCAN": 0.22, "RPBE": 0.2, "PBEsol": 0.19}], "agreement": {"margin": 0.1, "all methods": {"on_each_member's_sign": {"agree": 2, "disagree": 0, "too_close_to_tell": 1}, "on_each_pair's_order": {"agree": 3, "disagree": 0}}, "RPBE against r²SCAN": {"on_each_member's_sign": {"agree": 2, "disagree": 0, "too_close_to_tell": 1}, "on_each_pair's_order": {"agree": 3, "disagree": 0}, "mean_difference": 0.0, "mean_absolute_difference_as_percent_of_the_mean_size": 5.6, "mean_absolute_difference_in_changes_between_members_as_percent_of_their_mean_size": 5.8}, "PBEsol against r²SCAN": {"on_each_member's_sign": {"agree": 2, "disagree": 0, "too_close_to_tell": 1}, "on_each_pair's_order": {"agree": 3, "disagree": 0}, "mean_difference": -0.00667, "mean_absolute_difference_as_percent_of_the_mean_size": 5.6, "mean_absolute_difference_in_changes_between_members_as_percent_of_their_mean_size": 5.8}}}]}